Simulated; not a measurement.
{"formula": "La3O2F5", "space_group": "Pnma", "property": "band gap under pressure", "method": {"name": "r²SCAN, from cells of slightly less and more volume with the shape and atoms relaxed, at 0 K", "program": "dft", "known_error": "In our tests of r²SCAN on nine mostly stiff crystals without moments, the gap's dE/d ln V was on average 1.0 eV from the measured one and its dE/dP 7 meV per GPa, though a soft crystal's error per GPa can be many times that."}, "notes": ["The remaining notes are on the crystal's structure and ground state.", "The gap of a halide in r²SCAN is typically 25 to 35% too narrow, by our tests."], "caution": "Some of these results are doubtful; see the notes after them.", "values": {"gap_slope_with_pressure_meV_per_GPa": null, "gap_slope_with_log_volume_eV": null, "least_direct_gap_slope_with_log_volume_eV": null, "hydrostatic_bulk_modulus_GPa": null}, "structure": {"cell": {"a": 5.9, "b": 17.924, "c": 5.836}, "sites": [["La", "4c", 0.2454, 0.25, 0.0372], ["La", "8d", 0.2081, 0.5951, 0.9685], ["O", "8d", 0.0128, 0.1664, 0.2843], ["F", "4c", 0.3431, 0.25, 0.6196], ["F", "8d", 0.0619, 0.0086, 0.2384], ["F", "8d", 0.1495, 0.1279, 0.8373]], "relaxed_in": "r²SCAN", "starting_structure": "a guess, made by putting other elements into another crystal's structure, and relaxing or resizing it with learned potentials"}, "ground_state": {"method": "r²SCAN", "program": "dft", "energy_above_hull_meV_per_atom": 18, "band_gap_eV": 5.62, "magnetic_order": "none"}, "notes_on_the_results": {"notes": ["Under pressure the structure rearranges, with atoms moving by up to 0.12 Å, so the numbers that follow may be far off, and don't count as results. With 2% less and more volume (steps of 0.02 in ln V), and the shape and atoms relaxed, the pressure changes by +1.32 and −1.10 GPa, which is a bulk modulus of 60.4 GPa. Each 1% of volume changes a by 0.45%, b by 0.38% and c by 0.17%. The r²SCAN gap changes by +2 meV when squeezed and by −22 meV when stretched. Those make no single slope. The squeezed side alone gives a dE/d ln V of −0.08 eV and the stretched side −1.10, and neither counts as a result. The least direct gap changes by +10 meV when squeezed and by −22 meV when stretched. Those make no single slope. The squeezed side alone gives a dE/d ln V of −0.50 eV and the stretched side −1.10, and neither counts as a result."]}, "run_times": {"this_property": ["r²SCAN relaxation in a fixed cell, 6 runs (40 atoms, 80 k-points): from 60 s (4 steps) to 1.8 min (5 steps) on 16 vCPUs (Intel Xeon), summing to 8.6 min.", "r²SCAN single point with band energies, 3 runs (40 atoms, 18 k-points): from 14 s (bands at 25 k-points) to 29 s (bands at 26 k-points) on 16 vCPUs (Intel Xeon), summing to 58 s.", "Together these used 2.5 vCPU-hours."]}}